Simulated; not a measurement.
{"formula": "C8H20AuF6N4P", "space_group": "C2/m", "property": "refractive index and optical absorption", "method": {"name": "r²SCAN+rVV10 by independent particles, moved to HSE06's gap, without excitons, local fields, phonons or spin–orbit coupling", "program": "dft", "known_error": "In our tests on three crystals of molecules or rare-gas atoms the refractive index was 6 to 9% too high, partly because their relaxed cells are denser than the measured ones."}, "notes": ["If p, d or f levels of Au form a band edge, spin–orbit coupling mixes them, which can brighten a weak or forbidden transition, though not one that parity forbids, and can shrink the spread between polarisations.", "The onsets rest on HSE06's gap, which is too narrow in such crystals, and leave out excitons, which lower a real edge and so take back much of that error, or reverse it. In our two tests, that gap lay 0.3 and 0.4 eV above the measured edge of absorption.", "Coordinates of k are in the reciprocal axes of the conventional cell.", "The remaining notes are on the crystal's structure and ground state.", "In a crystal of molecules, the gap in r²SCAN+rVV10 was typically 35 to 45% narrower than by G₀W₀ in our tests."], "values": {"refractive_index_at_long_wavelengths": 1.61, "electronic_permittivity": 2.59, "refractive_index_at_589_nm": 1.63, "refractive_index_at_589_nm_by_polarisation": {"along b": 1.55, "at 39° from a": 1.64, "at 31° from c": 1.71}, "birefringence_at_long_wavelengths": 0.147, "birefringence_at_589_nm": 0.162, "abbe_number": 38, "onset_of_direct_absorption_at_1_per_μm_eV": 4.78, "onset_above_band_gap_eV": 0.12, "onset_of_direct_absorption_at_10_per_μm_eV": 4.79, "direct_absorption_at_589_nm_per_μm": 0, "efficiency_of_an_ideal_solar_cell_0.5_μm_thick_by_direct_absorption_percent": 0.0}, "structure": {"cell": {"a": 12.133, "b": 6.965, "c": 8.543, "beta": 98.71}, "sites": [["N", "4i", 0.2128, 0, 0.2189], ["N", "4i", 0.2412, 0, 0.9623], ["H", "4i", 0.1139, 0, 0.768], ["H", "4i", 0.2039, 0, 0.4584], ["H", "4i", 0.2963, 0, 0.253], ["H", "4i", 0.4021, 0, 0.9077], ["H", "8j", 0.0942, 0.1279, 0.3433], ["H", "8j", 0.1118, 0.3722, 0.9169], ["H", "8j", 0.2364, 0.1272, 0.7392], ["Au", "2a", 0, 0, 0], ["C", "4i", 0.1464, 0, 0.3473], ["C", "4i", 0.1694, 0, 0.0662], ["C", "4i", 0.2046, 0, 0.792], ["C", "4i", 0.3616, 0, 0.0127], ["P", "2d", 0, 0.5, 0.5], ["F", "4i", 0.4166, 0, 0.6306], ["F", "8j", 0.075, 0.3358, 0.5993]], "relaxed_in": "r²SCAN+rVV10", "starting_structure": "a measured one from the Crystallography Open Database"}, "ground_state": {"method": "r²SCAN+rVV10", "program": "dft", "energy_above_hull_meV_per_atom": 154, "magnetic_order": "none"}, "notes_on_the_results": {"notes": ["Every transition is moved up by 1.00 eV, which makes the least direct gap 4.78 eV, as in HSE06. The band gap in HSE06 is 4.66 eV, and without phonons nothing is absorbed between the two.", "The transition across r²SCAN+rVV10's least direct gap, at the zone-boundary point k = (1, 0, 0), is weak: its Kane energy 2|p|²/m is 0.90 eV, as a mean over polarisations. The first transition at that point whose mean Kane energy is 1 eV or more lies 1.58 eV higher. But absorption is strong just above that gap, so the transition across the least direct gap doesn't describe the edge.", "Some polarisation reaches 1 per μm at 4.78 eV, and at 5.54 eV all of them do, a spread of 0.76 eV. The first polarisation lies at 39° from c and the last nearly perpendicular to the bc plane, 58° apart.", "Up to 12 eV, the mean ε₂, smoothed by 0.1 eV, has 6 peaks, of which the lowest in energy and the most prominent are 1.3 at 4.9 eV, 2.7 at 6.6 eV, 1.7 at 7.4 eV and 2.1 at 9.7 eV.", "The remaining notes are on the crystal's structure and ground state.", "Its volume ends 5% smaller than in the measured structure from which it began. The calculation leaves out thermal and zero-point expansion."]}, "run_times": {"this_property": ["HSE06 single point with band energies (40 atoms, 18 k-points, bands at 5 k-points): 13 s on 16 vCPUs (AMD EPYC).", "r²SCAN+rVV10 single point with independent-particle optics (40 atoms, 48 k-points, 160 bands, k·p interpolation between the k-points): 27 s on 16 vCPUs (AMD EPYC).", "r²SCAN+rVV10 single point with independent-particle optics (40 atoms, 48 k-points, 1 k-point for the optics, 59 empty bands): 19 s on 16 vCPUs (AMD EPYC).", "Together these used 16 vCPU-minutes."]}}